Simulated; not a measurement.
{"material": "amorphous SiO₂/largely crystalline HfO₂ with an oxide layer of 75% Zr and 25% Pb", "family": "dipole layers between amorphous silica and largely crystalline hafnia", "design": {"dopant": "Zr", "codopant": "Pb", "share": 25}, "added_cations_1e14_per_cm2": {"Pb": 1.81, "Zr": 5.44}, "method": "Learned potentials made this structure. NEP89 quenched the two films, and PET-MAD relaxed them, and then, with every mass set to 25 u, melted the middle of the stack at 5000 K, held it at 3200 K for 4.5 ps, cooled it to 1400 K in 9 ps and then to 100 K, and relaxed it. r²SCAN at 500 eV (PAW, Γ point, dipole correction) then relaxed it for up to 12 steps, towards 0.12 eV/Å. Atoms tagged 0 stayed where the potentials put them, and those tagged 2 moved as one body. The undoped stacks' and crystalline oxides' values were calculated beforehand in the DFT code, with the same PAW files. A threshold shift is the vacuum step of a blank, which is the same stack with a layer of HfO₂, less this stack's.", "check_against_measurements": "This method missed its check: for six elements, differences between mean shifts were 0.32 V off, where 0.25 was allowed and predicting no change gives 0.44. That supports a large change's direction, and not its size. The other quantities are unchecked. No measured shift was compared for Pb. No measured shift was compared for Zr.", "limits": "There is no silicon channel, gate metal or fixed charge, and the layer was put at the interface by hand. The potentials have no explicit long-range electrostatics. PET-MAD's energies favour large dipoles more than r²SCAN's do, so it probably exaggerates differences between layers. The slab's free faces can set its gap. The melt's height is fixed by an assumed volume for each oxide, which the added thickness mostly repeats.", "note": "This is one small glass. Its step scatters from glass to glass by 0.6 to 1.2 V, depending on the layer, so only the mean of many is a prediction. A state's shares are as the DFT code divides it among the atoms, and another division would give other shares.", "zero_of_the_shifts": "The blank only adds HfO₂ to HfO₂, which should shift nothing, yet its vacuum step lies 0.26 ± 0.05 V from that of the stack with no layer, for an unknown cause. So the zero of these shifts is unsure by about that much, and those from the blank were mostly more negative than the measured ones. This layer's mean shift is negative from the blank and positive from the stack with no layer, so the calculation doesn't show which way it moves a threshold.", "threshold_shift_of_all_cells_V": {"mean": -0.246, "standard_error": 0.059, "cells": 128, "mean_from_the_stack_with_no_layer": 0.019}, "r2SCAN": {"vacuum_step_hafnia_less_silica_eV": -1.35, "slab_gap_eV": 3.962, "highest_filled_state_shares": {"O": 0.76, "Si": 0.04, "Hf": 0.0, "Zr": 0.0, "Pb": 0.2}, "lowest_empty_state_shares": {"O": 0.38, "Si": 0.02, "Hf": 0.01, "Zr": 0.02, "Pb": 0.57}, "threshold_shift_V": -0.33, "largest_force_left_eV_per_angstrom": 0.09, "dopants": {"Pb": {"effective_coordination_number": 3.15, "oxygen_bond_angstrom": 2.376, "share_of_its_oxygens_on_Si": 1.0, "share_of_its_oxygens_on_Hf": 0.0}, "Zr": {"effective_coordination_number": 5.16, "oxygen_bond_angstrom": 2.07, "share_of_its_oxygens_on_Si": 0.36, "share_of_its_oxygens_on_Hf": 0.75}}, "Si_O_Si_bridges": 40, "oxygens_on_one_Si": 16, "O_O_bonds": 0}, "structure_from_the_learned_potentials": {"cell_angstrom": [10.5, 10.5, 29.0], "elements": "O O Si O O Si O Si Si O O O Si O O O O O O O O O O Si O O O O O Si Si O Si Si O O O O Si O O O O Si Si O Si Si Si O O Si Si O Si O O O Si O O O Si O Si O O Si O O O Si O O Hf O O O Hf O Hf O O O O O O Hf O O Hf O O O O O Hf O Hf O Hf O Hf O Hf Hf O Hf Hf Hf O Hf O O Hf O O Hf O Hf O Hf O O O O O O O O Hf Hf O Hf O O O O Hf O Hf O O O Zr O Zr O O Pb O O Zr Pb Zr O O O Zr O O O Zr O O O", "tags": "1011100100000111101111000110011001011110001000101000001011010010000110101212212112111221121111211222112222122221212121221122122111121112222112121111111111111111111111", "positions_angstrom": [[2.44, 10.226, 12.308], [4.267, 9.809, 8.622], [3.124, 1.106, 11.705], [0.315, 5.733, 18.238], [2.386, 2.471, 12.308], [1.011, 0.326, 6.575], [6.202, 9.382, 6.701], [8.099, 0.438, 12.143], [4.406, 6.244, 7.043], [1.91, 1.123, 5.473], [3.037, 5.492, 7.434], [6.726, 3.792, 5.014], [10.164, 8.204, 6.462], [0.912, 6.45, 10.076], [0.326, 10.184, 15.173], [1.031, 7.901, 12.179], [0.685, 2.075, 14.219], [7.624, 4.59, 7.432], [2.115, 9.019, 10.018], [7.144, 7.393, 11.457], [4.661, 1.248, 12.06], [2.827, 1.027, 10.084], [8.337, 10.475, 7.692], [10.288, 6.881, 9.003], [7.386, 8.302, 8.74], [1.948, 4.002, 9.199], [8.14, 9.768, 10.966], [5.408, 3.419, 7.295], [9.9, 5.67, 7.997], [0.399, 6.464, 11.725], [7.987, 6.896, 12.838], [10.489, 1.35, 7.28], [3.357, 1.663, 6.0], [2.285, 8.748, 11.61], [8.288, 2.269, 6.36], [3.398, 1.878, 14.589], [3.635, 7.868, 11.803], [2.609, 7.958, 14.58], [7.903, 8.289, 10.315], [9.252, 4.658, 5.51], [2.946, 2.609, 7.281], [0.332, 9.541, 5.849], [2.102, 4.198, 14.508], [2.288, 4.052, 7.609], [7.985, 3.82, 6.042], [8.599, 2.178, 8.996], [7.909, 2.987, 10.263], [4.647, 9.438, 7.081], [2.777, 10.196, 9.141], [0.233, 6.815, 5.827], [1.908, 10.267, 7.799], [6.268, 4.406, 8.285], [8.918, 1.454, 7.598], [4.84, 5.424, 5.678], [10.058, 5.987, 16.746], [10.433, 8.205, 8.076], [1.23, 5.09, 12.035], [8.939, 4.095, 10.738], [7.622, 9.087, 7.355], [9.244, 7.412, 10.113], [4.16, 0.255, 6.228], [5.475, 5.844, 8.252], [10.052, 0.948, 14.461], [4.175, 7.852, 6.834], [10.364, 5.351, 6.465], [8.543, 8.26, 6.302], [1.026, 4.237, 6.608], [2.141, 2.694, 13.995], [7.039, 0.221, 13.344], [4.233, 2.712, 5.084], [7.666, 1.82, 11.371], [5.255, 3.833, 5.699], [4.02, 4.948, 16.392], [6.727, 0.71, 23.926], [4.698, 4.222, 18.114], [6.73, 4.21, 23.936], [1.476, 0.708, 23.927], [8.972, 7.12, 16.972], [2.771, 9.45, 23.558], [4.945, 9.719, 14.234], [6.975, 6.031, 19.866], [9.497, 2.458, 22.167], [5.709, 2.282, 18.095], [6.484, 4.275, 16.764], [7.176, 5.713, 13.573], [9.168, 7.71, 23.979], [6.775, 5.956, 21.974], [2.602, 5.908, 15.347], [3.344, 2.701, 18.66], [6.772, 9.46, 21.969], [1.499, 6.092, 19.838], [0.408, 0.686, 20.386], [2.841, 0.379, 19.601], [2.721, 7.906, 19.841], [6.776, 2.466, 21.972], [8.073, 8.221, 13.761], [6.894, 9.266, 14.972], [1.524, 5.954, 21.974], [2.774, 2.454, 23.56], [6.728, 7.711, 23.928], [6.592, 9.416, 19.886], [5.65, 4.113, 20.153], [8.023, 9.456, 23.553], [4.244, 9.452, 22.167], [0.11, 0.708, 22.453], [8.024, 2.456, 23.557], [0.582, 2.388, 18.268], [8.024, 5.957, 23.559], [2.772, 5.952, 23.562], [0.109, 7.707, 22.453], [3.917, 7.704, 23.984], [4.231, 0.756, 18.187], [3.922, 4.202, 23.986], [8.835, 1.607, 15.315], [5.358, 7.704, 22.456], [7.885, 7.739, 19.398], [4.246, 5.954, 22.174], [6.914, 2.524, 19.761], [1.475, 7.704, 23.929], [0.112, 4.207, 22.457], [8.224, 2.398, 18.201], [1.364, 9.446, 19.855], [9.168, 0.704, 23.978], [9.495, 9.458, 22.161], [4.198, 5.842, 13.95], [3.916, 0.699, 23.98], [1.526, 2.464, 21.973], [0.614, 9.193, 17.932], [0.65, 4.157, 20.273], [7.984, 9.562, 16.558], [4.174, 7.452, 18.551], [5.363, 4.206, 22.461], [0.252, 7.725, 20.342], [1.718, 2.228, 19.805], [5.114, 9.365, 18.429], [4.248, 2.456, 22.173], [1.522, 9.455, 21.97], [9.171, 4.205, 23.98], [5.357, 0.704, 22.454], [5.521, 7.615, 20.401], [7.258, 2.371, 16.305], [1.479, 4.207, 23.935], [8.178, 10.286, 19.236], [9.496, 5.957, 22.17], [5.896, 5.198, 15.02], [9.401, 4.502, 16.629], [9.742, 3.777, 18.484], [5.722, 0.808, 20.274], [9.478, 6.362, 12.457], [3.111, 5.185, 10.827], [5.86, 7.467, 15.194], [2.936, 7.516, 17.011], [4.365, 7.905, 13.72], [0.4, 3.048, 10.766], [5.243, 1.344, 14.025], [3.04, 0.014, 16.798], [6.193, 3.113, 14.53], [3.259, 5.513, 19.061], [9.034, 8.864, 17.99], [5.694, 6.104, 18.34], [9.536, 0.58, 12.909], [0.681, 6.427, 15.702], [1.793, 9.183, 16.137], [6.06, 0.817, 15.922], [6.512, 3.709, 9.716], [8.2, 4.385, 19.821]]}, "structure_after_r2SCAN": {"cell_angstrom": [10.5, 10.5, 29.0], "elements": "O O Si O O Si O Si Si O O O Si O O O O O O O O O O Si O O O O O Si Si O Si Si O O O O Si O O O O Si Si O Si Si Si O O Si Si O Si O O O Si O O O Si O Si O O Si O O O Si O O Hf O O O Hf O Hf O O O O O O Hf O O Hf O O O O O Hf O Hf O Hf O Hf O Hf Hf O Hf Hf Hf O Hf O O Hf O O Hf O Hf O Hf O O O O O O O O Hf Hf O Hf O O O O Hf O Hf O O O Zr O Zr O O Pb O O Zr Pb Zr O O O Zr O O O Zr O O O", "tags": "1011100100000111101111000110011001011110001000101000001011010010000110101212212112111221121111211222112222122221212121221122122111121112222112121111111111111111111111", "positions_angstrom": [[2.668, 10.01, 12.254], [4.267, 9.809, 8.622], [3.19, 0.952, 11.652], [0.797, 5.333, 17.864], [2.443, 2.243, 12.346], [1.011, 0.326, 6.575], [6.202, 9.382, 6.701], [8.258, 0.366, 12.068], [4.406, 6.244, 7.043], [1.91, 1.123, 5.473], [3.037, 5.492, 7.434], [6.726, 3.792, 5.014], [10.164, 8.204, 6.462], [0.926, 6.391, 10.034], [0.478, 9.638, 14.863], [1.174, 7.796, 12.169], [0.928, 1.636, 14.345], [7.624, 4.59, 7.432], [2.132, 8.929, 9.962], [7.179, 7.299, 11.44], [4.754, 1.11, 11.898], [2.777, 0.965, 10.069], [8.337, 10.475, 7.692], [10.288, 6.881, 9.003], [7.386, 8.302, 8.74], [1.991, 3.985, 9.203], [8.166, 9.726, 10.888], [5.408, 3.419, 7.295], [9.9, 5.67, 7.997], [0.603, 6.354, 11.683], [8.165, 6.679, 12.701], [10.489, 1.35, 7.28], [3.357, 1.663, 6.0], [2.428, 8.569, 11.514], [8.288, 2.269, 6.36], [3.643, 1.643, 14.538], [3.727, 7.58, 11.518], [3.026, 7.551, 14.246], [7.909, 8.246, 10.292], [9.252, 4.658, 5.51], [2.946, 2.609, 7.281], [0.332, 9.541, 5.849], [2.181, 3.878, 14.546], [2.288, 4.052, 7.609], [7.985, 3.82, 6.042], [8.599, 2.178, 8.996], [7.949, 2.976, 10.271], [4.647, 9.438, 7.081], [2.766, 10.143, 9.125], [0.233, 6.815, 5.827], [1.908, 10.267, 7.799], [6.268, 4.406, 8.285], [8.918, 1.454, 7.598], [4.84, 5.424, 5.678], [10.48, 5.686, 16.434], [10.433, 8.205, 8.076], [1.496, 5.031, 12.006], [8.989, 4.078, 10.72], [7.622, 9.087, 7.355], [9.244, 7.39, 10.098], [4.16, 0.255, 6.228], [5.475, 5.844, 8.252], [10.278, 0.508, 14.306], [4.175, 7.852, 6.834], [10.364, 5.351, 6.465], [8.543, 8.26, 6.302], [1.026, 4.237, 6.608], [2.301, 2.379, 14.034], [7.274, 0.035, 13.296], [4.233, 2.712, 5.084], [7.774, 1.782, 11.384], [5.255, 3.833, 5.699], [4.444, 4.554, 16.086], [7.168, 0.251, 23.574], [5.088, 3.774, 17.844], [7.171, 3.75, 23.584], [1.917, 0.249, 23.575], [9.337, 6.739, 16.752], [3.212, 8.991, 23.206], [5.206, 9.32, 13.807], [7.406, 5.611, 19.515], [9.938, 1.999, 21.815], [6.118, 1.824, 17.823], [6.89, 3.837, 16.486], [7.369, 5.431, 13.33], [9.61, 7.251, 23.627], [7.216, 5.497, 21.622], [2.986, 5.579, 15.111], [3.719, 2.232, 18.188], [7.213, 9.001, 21.617], [1.931, 5.647, 19.499], [0.839, 0.229, 20.03], [3.216, -0.082, 19.091], [3.146, 7.445, 19.494], [7.217, 2.007, 21.62], [8.306, 7.96, 13.667], [7.049, 8.908, 14.846], [1.965, 5.495, 21.622], [3.215, 1.995, 23.208], [7.169, 7.252, 23.576], [6.932, 9.02, 19.549], [6.087, 3.659, 19.815], [8.464, 8.997, 23.201], [4.685, 8.993, 21.815], [0.551, 0.249, 22.101], [8.465, 1.997, 23.205], [0.96, 1.949, 17.882], [8.465, 5.498, 23.208], [3.214, 5.493, 23.21], [0.55, 7.248, 22.102], [4.358, 7.245, 23.633], [4.561, 0.285, 17.583], [4.363, 3.743, 23.634], [9.032, 1.053, 15.181], [5.799, 7.245, 22.105], [8.289, 7.36, 19.142], [4.687, 5.495, 21.822], [7.352, 2.04, 19.441], [1.916, 7.245, 23.578], [0.554, 3.748, 22.105], [8.631, 2.001, 17.855], [1.806, 8.993, 19.501], [9.609, 0.245, 23.626], [9.936, 8.999, 21.809], [4.47, 5.391, 13.622], [4.357, 0.24, 23.628], [1.967, 2.005, 21.621], [0.949, 8.756, 17.633], [1.069, 3.698, 19.888], [8.088, 9.124, 16.47], [4.598, 7.016, 18.198], [5.804, 3.747, 22.109], [0.68, 7.26, 19.996], [2.112, 1.757, 19.398], [5.451, 8.951, 18.064], [4.69, 1.998, 21.821], [1.963, 8.996, 21.619], [9.613, 3.746, 23.628], [5.799, 0.245, 22.103], [5.916, 7.18, 20.042], [7.477, 1.889, 16.106], [1.92, 3.748, 23.583], [8.543, 9.945, 19.006], [9.937, 5.498, 21.818], [6.175, 4.709, 14.769], [9.888, 4.187, 16.228], [10.165, 3.388, 18.072], [6.136, 0.37, 19.994], [9.653, 6.174, 12.322], [3.385, 5.022, 10.813], [6.05, 7.117, 14.982], [3.286, 7.022, 16.714], [4.752, 7.468, 13.33], [0.478, 3.06, 10.77], [5.389, 0.961, 13.814], [3.298, -0.558, 16.328], [6.454, 2.66, 14.311], [3.702, 5.047, 18.759], [9.372, 8.494, 17.752], [6.12, 5.678, 18.001], [9.766, 0.424, 12.709], [1.059, 6.359, 15.435], [1.979, 8.617, 15.763], [6.088, 0.367, 15.786], [6.542, 3.706, 9.722], [8.639, 3.991, 19.432]]}, "run_times": ["melt and quench of 2 cells with the learned potential PET-MAD, 64 runs (166 atoms): 2,293 to 5,320 s each on 4 vCPUs (AMD EPYC, Intel Xeon).", "r²SCAN relaxation, 128 runs (166 atoms): 128 to 1,080 s each on 16 vCPUs (AMD EPYC, Intel Xeon).", "HSE06 single point, 4 runs (166 atoms): 468 to 737 s each on 16 vCPUs (AMD EPYC, Intel Xeon)."]}